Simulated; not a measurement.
{"formula": "Pb2V2O5(SeO3)2", "space_group": "P-1", "property": "the gap in a hybrid that is tuned to an exact condition in this crystal", "method": {"name": "an optimally tuned hybrid, starting from the crystal as relaxed in r²SCAN", "program": "Our DFT code; Quantum ESPRESSO 7.5 and the patched development version 8.0dev_s227 for the tuning; Wannier90 4.0.3", "run_in": "an optimally tuned hybrid with spin–orbit coupling", "in_general": "It is a PBE-based variant of Wing et al.'s hybrid (arXiv:2012.03278). Exact exchange has a share 1/ε∞ at long range. At short range it is tuned until removing an electron from a valence Wannier function costs its level's depth. Elements beyond Ni bring spin–orbit coupling. On 16 simple solids' measured cells, ours missed measured gaps by 0.13 eV on average, 0.4 at worst, allowing for omitted zero-point motion. Quantum ESPRESSO gives the energies, Wannier90 the function, pydefect the images' term and our DFT code the bands. Our own scripts find the share and the function's level and spread, and take spin–orbit coupling and off-mesh edges from a simpler hybrid.", "caveats": ["With r²SCAN's permittivity in place of a hybrid's, this version's gaps lay 0.1 eV under the published method's on average in 16 solids, and 0.3 eV under at most."]}, "notes": ["The crystal as relaxed in r²SCAN was calculated, with no atom moved, in a hybrid based on PBE whose share of exact exchange changes smoothly with the distance between electrons, from one value to another, and is half-way at 1.3 Å. That distance, set by a range parameter of 0.2 per bohr, is held fixed. Quantum ESPRESSO and Wannier90 tuned the share, and our DFT code gave the bands.", "The share at short range was tuned on a Wannier function of the topmost isolated valence bands (33 per formula unit), the one whose mean level was highest in a first trial. Its centre is at O, and its spread is 1.24 Å².", "None of the solids behind this hybrid's stated error has an element beyond Ba, so its error here may be larger."], "values": {"band_gap_by_the_optimally_tuned_hybrid_in_eV": 4.12, "excess_of_the_least_direct_gap_over_the_band_gap_by_the_optimally_tuned_hybrid_in_eV": 0.06, "tuned_share_of_exact_exchange_at_short_range_in_%": 23.5, "spread_of_the_Wannier_function_that_it's_tuned_on_in_Å²": 1.24}, "structure": {"cell": {"a": 6.864, "b": 7.191, "c": 9.865, "alpha": 96.62, "beta": 93.55, "gamma": 95.54}, "sites": [["Pb", "2i", 0.1308, 0.4494, 0.2516], ["Pb", "2i", 0.1761, 0.1435, 0.8937], ["V", "2i", 0.333, 0.9433, 0.2474], ["V", "2i", 0.3403, 0.8387, 0.5507], ["Se", "2i", 0.3347, 0.661, 0.9525], ["Se", "2i", 0.3407, 0.4032, 0.5993], ["O", "2i", 0.119, 0.75, 0.9224], ["O", "2i", 0.1204, 0.7327, 0.532], ["O", "2i", 0.1345, 0.7827, 0.2253], ["O", "2i", 0.23, 0.3945, 0.7458], ["O", "2i", 0.2575, 0.1216, 0.1764], ["O", "2i", 0.2659, 0.471, 0.0364], ["O", "2i", 0.3328, 0.0226, 0.4328], ["O", "2i", 0.3666, 0.9745, 0.7078], ["O", "2i", 0.4472, 0.7008, 0.3709], ["O", "2i", 0.4512, 0.819, 0.0893], ["O", "2i", 0.4609, 0.6306, 0.6261]], "relaxed_in": "r²SCAN", "starting_structure": "a measured one from the Crystallography Open Database"}, "notes_on_the_results": {"notes": ["At long range the share is 20.7%, the inverse of the electronic permittivity, which by perturbation theory in r²SCAN is 4.83, the mean of the principal values 4.31, 5.00 and 5.19.", "In exact theory, taking an electron out of the highest filled level costs just that level's depth. A solid's bands are too spread out to show whether a hybrid obeys this, so it is asked of the function. In a cell of 68 atoms, with 0.43 eV added for the hole's periodic images, taking the electron out cost 0.07 eV more than the depth at a share of 22%, and 0.20 eV less than the depth at a share of 28%. A straight line through those gives the tuned share, 23.5%. An error of a tenth in the images' term would move that by 1.0 points.", "Band gap in the tuned hybrid, with spin–orbit coupling: 4.12 eV, indirect, from a point near k = (0.34, 0.11, −0.43) to a point near k = (−0.38, 0.37, 0.33). The least direct gap is 4.18 eV, at a point near k = (0.45, 0.34, −0.57). Without the coupling the band gap is 4.15 eV. The change that the coupling makes was found on a coarser k-mesh. Here k is in the reciprocal axes of the conventional cell."]}, "run_times": {"this_calculation": ["Our DFT code, r²SCAN DFPT permittivity and Born charges with their ground state (34 atoms, 36 k-points, further k-points of its own for the field's response): 26 s on 16 vCPUs (AMD EPYC).", "pydefect, image-charge correction: 2 s on 4 vCPUs (AMD EPYC).", "Our DFT code, PBE-based global hybrid single point with band energies (34 atoms, 24 k-points, bands at 7 k-points): 4.9 min on 32 vCPUs (AMD EPYC).", "Our DFT code, PBE-based global hybrid single point with band energies (34 atoms, 8 k-points, bands at 7 k-points): 4.0 min on 16 vCPUs (AMD EPYC).", "Our DFT code, range-separated hybrid single point (34 atoms, 24 k-points): 2.6 min on 32 vCPUs (AMD EPYC).", "Our DFT code, range-separated hybrid single point (34 atoms, 8 k-points): 1.9 min on 16 vCPUs (Intel Xeon).", "Our DFT code, r²SCAN+SOC single point with band energies (34 atoms, 18 k-points, with a search for the band edges over many further k-points): 50 s on 16 vCPUs (AMD EPYC).", "Our DFT code, PBE-based global hybrid+SOC single point with band energies (34 atoms, 8 k-points, bands at 4 k-points): 11 min on 32 vCPUs (AMD EPYC)."]}}